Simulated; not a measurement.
{"material": "amorphous Si₆₁Al₃₉ oxide", "family": "silicate glasses and oxynitrides", "design": {"base": "Si", "second": "Al", "second_percent": 39, "third": null, "third_percent": 0, "fourth": null, "fourth_percent": 0, "nitrogen": 0}, "nominal_atomic_percent": {"Al": 13.9, "O": 64.35, "Si": 21.75}, "method": "One cell of this glass, which learned potentials quenched from the melt and DFT then relaxed. One cell's values scatter about the glass's. Springs kept the hot anions from pairing. So fast a quench leaves more disorder than a real glass has, and the composition may really crystallise or unmix. VASP then calculated the cells in r²SCAN+rVV10 at one k-point, without spin. A cell counts as relaxed if no force is over 0.15 eV/Å. A learned potential proposes how the ions follow a strain or a field, and directions in which it slides are pinned. That can leave one cell's modulus a fifth too high. The moduli are Voigt's averages, an upper bound. Neighbours are counted within 1.32 times the cation's usual distance to its three nearest anions, and their means are over the cations. The mean bond length averages each kind of bond's median. The formation energy is from the elements' crystals and molecules, whose runs had their own cutoff and k-meshes, with no correction. The electrons' responses are plain r²SCAN's. The spectrum is of independent electrons on a finer mesh, with the empty bands raised by HSE06's shift. Tauc's line is fitted where α is 30,000 to 200,000 per cm, and no gap is given where it ends well below the cells' lowest transitions. The index is at 633 nm, from ε∞ in a finite field, with that spectrum's dispersion.", "check_against_measurements": {"summary": "Against measurements on dense films and bulk glasses of oxides and oxynitrides, this method's mean error, and its root-mean-square error in a change, were: density 1% low and 5% (45 cases); Young's modulus 18% low and 21% (29 cases); index 1% high and 3% (34 cases); dielectric constant κ 3% low and 37% (76 cases); Tauc gap 13% low and 23% (31 cases, and 1 with no value). Over amorphous materials of all sorts, they were 1% high and 2% for 50 bond lengths, and 1% high and 13% for 53 coordination numbers. No formation energy or thermal conductivity was compared.", "properties": {"density": {"bar": "met", "least_change_taken_as_resolved": "12%"}, "Young's modulus": {"bar": "missed, with an error in a change of 21% (23% among films), against a bar of 11% and 64% for predicting no change", "least_change_taken_as_resolved": "26%"}, "refractive index": {"bar": "missed, with an error in a change of 4.1% among films, against a bar of 3.5% and 19% for predicting no change", "least_change_taken_as_resolved": "7%"}, "dielectric constant κ": {"bar": "missed, with an error in a change of 37% (45% among films), against a bar of 15% and 90% for predicting no change", "least_change_taken_as_resolved": "45%"}, "Tauc gap": {"bar": "missed, with an error in a change of 23%, against a bar of 9% and 39% for predicting no change", "least_change_taken_as_resolved": "26%"}, "mean bond length": {"bar": "missed, with an error in a change of 2.7% among films, against a bar of 2% and 22% for predicting no change", "least_change_taken_as_resolved": "4%"}, "mean coordination number": {"bar": "missed, with an error in a change of 13% (15% among films), against a bar of 10% and 69% for predicting no change", "least_change_taken_as_resolved": "17%"}}}, "atoms_in_the_cell": {"Al": 14, "O": 65, "Si": 22}, "density_g_per_cm3": 2.513, "youngs_modulus_gpa": 81.681, "mean_coordination": 4.056, "mean_bond_length_angstrom": 1.688, "formation_energy_ev_per_atom": -2.992, "static_dielectric_constant": 5.079, "refractive_index": 1.541, "tauc_gap_ev": 6.019, "bulk_modulus_gpa": 51.949, "shear_modulus_gpa": 32.991, "electronic_dielectric_constant": 2.344, "hse06_gap_between_levels_at_gamma_ev": 5.399, "failures": [], "structure_from_the_learned_potential": {"cubic_cell_side_angstrom": 11.072, "positions_angstrom": {"Al": [[0.373, 2.785, 9.605], [2.544, 5.905, 4.971], [2.611, 1.005, 10.656], [3.603, 6.541, 10.594], [6.35, 9.865, 2.333], [4.959, 2.072, 9.9], [7.411, 6.957, 2.942], [6.879, 2.01, 2.86], [8.56, 9.122, 8.833], [10.581, 0.114, 10.001], [4.346, 6.118, 2.354], [8.685, 9.686, 4.19], [1.786, 9.257, 6.318], [3.833, 9.172, 1.218]], "O": [[7.342, 0.341, 2.023], [4.788, 9.131, 3.014], [3.707, 2.645, 4.677], [1.621, 5.898, 6.392], [9.965, 8.37, 9.433], [2.441, 5.34, 10.675], [3.806, 2.167, 0.283], [7.053, 4.593, 10.731], [5.161, 9.632, 9.203], [3.971, 3.049, 7.117], [10.533, 1.333, 6.551], [5.946, 3.9, 5.326], [3.107, 8.015, 9.575], [2.139, 1.16, 6.846], [8.011, 1.389, 7.09], [7.596, 1.752, 4.397], [0.192, 6.401, 3.916], [2.983, 8.773, 5.15], [4.202, 4.474, 1.827], [5.063, 6.136, 9.889], [9.445, 10.673, 8.459], [0.77, 8.173, 7.134], [7.598, 10.454, 5.367], [2.48, 9.263, 2.357], [2.967, 9.574, 7.888], [9.405, 2.015, 1.781], [3.144, 6.902, 3.484], [4.14, 5.583, 5.445], [9.566, 10.705, 3.084], [5.819, 6.108, 3.448], [10.076, 6.328, 6.199], [2.966, 10.26, 10.812], [6.046, 0.804, 10.214], [9.283, 4.737, 1.148], [0.93, 1.321, 10.528], [7.472, 8.761, 3.097], [7.553, 9.634, 10.159], [2.547, 2.488, 2.426], [5.025, 7.594, 7.484], [5.661, 1.341, 6.02], [8.894, 6.174, 10.112], [7.608, 8.158, 7.735], [1.771, 4.396, 4.113], [8.652, 6.25, 3.879], [0.248, 6.737, 11.03], [0.897, 10.472, 5.53], [6.64, 6.515, 5.808], [5.368, 3.546, 9.23], [5.478, 9.82, 0.736], [6.778, 5.595, 8.177], [1.595, 3.145, 8.436], [4.041, 7.347, 1.043], [10.044, 1.82, 9.057], [10.302, 3.907, 3.322], [7.428, 6.655, 1.254], [1.107, 5.122, 1.796], [9.755, 8.486, 4.768], [11.069, 6.095, 8.553], [0.816, 10.079, 9.412], [5.205, 2.029, 2.438], [9.67, 10.952, 0.382], [1.098, 1.899, 4.573], [0.141, 4.073, 10.65], [7.547, 3.575, 2.553], [3.467, 1.385, 9.08]], "Si": [[10.3, 6.871, 9.765], [9.857, 6.906, 4.704], [0.356, 6.618, 7.069], [9.111, 3.554, 2.235], [4.273, 8.613, 8.398], [6.613, 6.985, 7.363], [9.449, 1.058, 7.713], [4.878, 2.75, 5.804], [0.957, 5.285, 0.191], [8.157, 5.565, 0.328], [5.663, 5.488, 5.032], [0.86, 0.936, 5.856], [2.28, 2.786, 3.987], [6.067, 4.953, 9.496], [0.421, 4.97, 3.213], [2.762, 2.267, 7.834], [6.149, 10.293, 10.326], [3.281, 8.604, 3.599], [9.102, 0.412, 1.782], [4.015, 2.873, 1.797], [2.244, 9.501, 9.48], [7.242, 0.924, 5.7]]}}, "structure_relaxed_by_dft": {"cubic_cell_side_angstrom": 11.039, "positions_angstrom": {"Al": [[0.362, 2.796, 9.584], [2.545, 5.878, 4.966], [2.592, 0.999, 10.628], [3.599, 6.519, 10.548], [6.324, 9.836, 2.332], [4.944, 2.052, 9.857], [7.385, 6.943, 2.943], [6.862, 2.002, 2.85], [8.544, 9.097, 8.814], [10.548, 0.136, 9.966], [4.329, 6.101, 2.343], [8.666, 9.661, 4.191], [1.787, 9.237, 6.307], [3.803, 9.15, 1.202]], "O": [[7.318, 0.336, 2.014], [4.784, 9.113, 3.023], [3.687, 2.624, 4.647], [1.615, 5.831, 6.383], [9.972, 8.363, 9.388], [2.438, 5.314, 10.618], [3.804, 2.147, 0.275], [7.042, 4.57, 10.693], [5.15, 9.589, 9.177], [3.953, 3.03, 7.088], [10.467, 1.325, 6.515], [5.936, 3.87, 5.296], [3.09, 7.987, 9.53], [2.103, 1.15, 6.822], [7.95, 1.419, 7.084], [7.582, 1.738, 4.382], [0.213, 6.392, 3.92], [2.993, 8.762, 5.154], [4.184, 4.459, 1.817], [5.069, 6.132, 9.854], [9.391, 10.657, 8.44], [0.81, 8.123, 7.133], [7.593, 10.418, 5.381], [2.47, 9.243, 2.359], [2.972, 9.559, 7.849], [9.365, 2.021, 1.782], [3.135, 6.881, 3.483], [4.139, 5.56, 5.441], [9.546, 10.68, 3.087], [5.801, 6.091, 3.434], [10.045, 6.303, 6.195], [2.949, 10.222, 10.781], [6.046, 0.794, 10.164], [9.247, 4.755, 1.17], [0.916, 1.336, 10.509], [7.452, 8.742, 3.102], [7.535, 9.564, 10.153], [2.527, 2.468, 2.399], [5.024, 7.563, 7.442], [5.62, 1.305, 5.976], [8.864, 6.193, 10.1], [7.61, 8.13, 7.707], [1.778, 4.379, 4.098], [8.643, 6.231, 3.855], [0.262, 6.739, 11.009], [0.862, 10.419, 5.508], [6.646, 6.491, 5.773], [5.345, 3.531, 9.193], [5.453, 9.796, 0.739], [6.775, 5.561, 8.134], [1.586, 3.143, 8.419], [4.02, 7.328, 1.032], [10.007, 1.836, 9.026], [10.282, 3.9, 3.323], [7.371, 6.653, 1.253], [1.124, 5.12, 1.794], [9.736, 8.464, 4.77], [11.036, 6.054, 8.546], [0.82, 10.092, 9.342], [5.188, 2.009, 2.436], [9.638, 10.927, 0.375], [1.076, 1.88, 4.543], [0.115, 4.075, 10.638], [7.51, 3.581, 2.56], [3.447, 1.362, 9.05]], "Si": [[10.28, 6.863, 9.744], [9.838, 6.886, 4.698], [0.367, 6.574, 7.063], [9.078, 3.56, 2.245], [4.268, 8.581, 8.355], [6.613, 6.959, 7.33], [9.394, 1.076, 7.693], [4.856, 2.727, 5.774], [0.961, 5.278, 0.192], [8.118, 5.566, 0.336], [5.658, 5.463, 5.011], [0.828, 0.92, 5.828], [2.26, 2.767, 3.961], [6.057, 4.933, 9.455], [0.434, 4.963, 3.208], [2.742, 2.253, 7.808], [6.137, 10.249, 10.299], [3.279, 8.587, 3.601], [9.078, 0.413, 1.779], [4.004, 2.857, 1.783], [2.236, 9.48, 9.43], [7.213, 0.92, 5.689]]}}, "run_times": ["melt and quench on the learned potential PET-MAD-S 1.6, 6 runs (101 atoms): 3,307 to 7,865 s each on 4 vCPUs (AMD EPYC, Intel Xeon).", "r²SCAN+rVV10 relaxation in VASP, 6 runs (101 atoms): 282 to 441 s each on 16 vCPUs (AMD EPYC).", "r²SCAN response to a field in VASP, 4 runs (101 atoms): 672 to 933 s each on 16 vCPUs (AMD EPYC, Intel Xeon).", "r²SCAN response to a field in VASP (again, by damped steps, as the Born charges had missed their sum rule), 3 runs (101 atoms): 926 to 2,044 s each on 16 vCPUs (AMD EPYC, Intel Xeon).", "r²SCAN+rVV10 force constants in VASP, 4 runs (101 atoms): 459 to 952 s each on 16 vCPUs (AMD EPYC).", "r²SCAN+rVV10 elastic constants in VASP, 6 runs (101 atoms): 678 to 1,161 s each on 16 vCPUs (AMD EPYC, Intel Xeon).", "HSE06 levels in VASP, 4 runs (101 atoms): 104 to 144 s each on 16 vCPUs (AMD EPYC, Intel Xeon).", "r²SCAN optical spectrum in VASP, 4 runs (101 atoms): 333 to 418 s each on 16 vCPUs (AMD EPYC, Intel Xeon)."]}